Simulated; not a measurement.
{"formula": "Y3Zr3RuBi2", "space_group": "P-62m", "property": "plasma frequency and Fermi velocity", "method": {"name": "r²SCAN+rVV10", "program": "The DFT code and BoltzTraP2 26.3.1", "known_error": "In our tests on 28 metals, its plasma frequencies missed the measured ones by 13% in the median and were mostly too high, most of all in the magnets Fe and FeSn, at 1.7 and 2.6 times the measured."}, "notes": ["BoltzTraP2 interpolated the bands from 90 irreducible k-points. The sums over the Fermi surface are at 300 K, without spin–orbit coupling. The plasma frequency is Drude's, unscreened. All electrons are taken to have one mean free path λ, which isn't calculated. Correlations that make electrons heavier are left out.", "These are the figures of the magnetic order that is given, and can change much with that order."], "caution": "The crystal's structure or ground state is in some doubt; see the notes after the results.", "structure": {"cell": {"a": 8.043, "c": 4.077}, "sites": [["Y", "3f", 0.3978, 0, 0], ["Zr", "3g", 0.7735, 0, 0.5], ["Ru", "1a", 0, 0, 0], ["Bi", "2d", "1/3", "2/3", 0.5]], "relaxed_in": "r²SCAN+rVV10", "starting_structure": "a calculated one from the Open Quantum Materials Database"}, "values": {"plasma_frequency_eV": 2.33, "rms_fermi_velocity_1e5_m_per_s": 2.61, "resistivity_times_mean_free_path_1e-16_ohm_m2": 25.6, "lowest_plasma_frequency_eV": 1.75, "highest_plasma_frequency_eV": 3.18, "resistivity_times_mean_free_path_along_best_axis_1e-16_ohm_m2": 14.7, "resistivity_times_mean_free_path_along_worst_axis_1e-16_ohm_m2": 40.8, "spin_polarisation_of_current_percent": 34}, "ground_state": {"method": "r²SCAN+rVV10", "program": "dft", "energy_above_hull_meV_per_atom": 97, "magnetic_order": "ferromagnetic"}, "notes_on_the_results": {"notes": ["The plasma frequency is 1.75 eV in the ab plane and 3.18 along c, with a root mean square of 2.33.", "The resistivity times λ is 40.8 × 10⁻¹⁶ Ω m² in the ab plane and 14.7 along c, with a harmonic mean of 25.6.", "The mean plasma frequency is 1.90 eV for the majority spin and 1.34 eV for the minority spin, which add in squares. In these sums the two spins have 0.34 and 0.43 states per eV and atom, with root-mean-square velocities of 3.21 and 2.01 × 10⁵ m/s. With one relaxation time, the current's spin polarisation is 34%, in favour of the majority spin.", "The remaining notes are on the crystal's structure and ground state.", "DFT often gives a metal weak moments that the real one lacks, so this one's may not be real."]}, "run_times": {"this_property": ["r²SCAN+rVV10 single point with band energies, 3 runs (9 atoms, 432 k-points, spin-polarised): from 17 s (bands at 90 k-points) to 52 s (bands at 320 k-points) on 16 vCPUs, summing to 90 s.", "BoltzTraP2, band interpolation and Boltzmann transport, 2 runs (9 atoms, 16 bands): 5 s (49 irreducible k-points) and 6 s (90 irreducible k-points) on 4 vCPUs (AMD EPYC).", "Together these used 25 vCPU-minutes."]}}